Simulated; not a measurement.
{"formula": "Al2(SeO4)3", "space_group": "R-3", "property": "band gap under pressure", "method": {"name": "r²SCAN, from cells of slightly less and more volume with the shape and atoms relaxed, at 0 K", "program": "dft", "known_error": "In our tests of r²SCAN on nine mostly stiff crystals without moments, the gap's dE/d ln V was on average 1.0 eV from the measured one and its dE/dP 7 meV per GPa, though a soft crystal's error per GPa can be many times that."}, "notes": ["The remaining notes are on the crystal's structure and ground state.", "The gap in r²SCAN is typically 20 to 30% too narrow, by our tests."], "caution": "The crystal's structure or ground state is in some doubt; see the notes after the results.", "values": {"gap_slope_with_pressure_meV_per_GPa": 59.5, "gap_slope_with_log_volume_eV": -3.62, "least_direct_gap_slope_with_log_volume_eV": -3.78, "hydrostatic_bulk_modulus_GPa": 60.9}, "structure": {"cell": {"a": 8.309, "c": 22.288}, "sites": [["Al", "6c", 0, 0, 0.1422], ["Al", "6c", 0, 0, 0.3514], ["Se", "18f", 0.0024, 0.2871, 0.7489], ["O", "18f", 0.0151, 0.8164, 0.1872], ["O", "18f", 0.0343, 0.1914, 0.0886], ["O", "18f", 0.0895, 0.2149, 0.3998], ["O", "18f", 0.0928, 0.2156, 0.6969]], "relaxed_in": "r²SCAN", "starting_structure": "a calculated one from the Materials Project"}, "ground_state": {"method": "r²SCAN", "program": "dft", "energy_above_hull_meV_per_atom": 0, "band_gap_eV": 4.36, "magnetic_order": "none"}, "notes_on_the_results": {"notes": ["With 2% less and more volume (steps of 0.02 in ln V), and the shape and atoms relaxed, the pressure changes by +1.26 and −1.17 GPa, which is a bulk modulus of 60.9 GPa. Each 1% of volume changes a by 0.32% and c by 0.36%.", "The r²SCAN gap changes by +69 meV when squeezed and by −76 meV when stretched, so dE/d ln V is −3.62 eV and dE/dP is 59.5 meV per GPa.", "The least direct gap changes by +72 meV when squeezed and by −79 meV when stretched, so its dE/d ln V is −3.78 eV and its dE/dP is 62.1 meV per GPa.", "The remaining notes are on the crystal's structure and ground state.", "Learned potentials relaxed some other structures of this formula and put them higher, and DFT didn't calculate them, so one may still be lower."]}, "run_times": {"this_property": ["r²SCAN relaxation in a fixed cell, 5 runs (34 atoms, 98 k-points): from 15 s (1 step) to 24 s (4 steps) on 16 vCPUs (AMD EPYC), summing to 98 s.", "r²SCAN single point with band energies, 3 runs (34 atoms, 25 k-points, bands at 32 k-points): 10 to 12 s each on 16 vCPUs (AMD EPYC), summing to 33 s.", "Together these used 35 vCPU-minutes."]}}